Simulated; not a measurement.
{"title": "Infrared bands before and after a step. Ligand swap with a co-reactant, on α-cristobalite SiO₂(101) with 4.9 single silanols per nm²: first MoCl₅ binds at O–H and loses Cl as HCl; and in this step AlMe₃ monomer swaps Me for the grafted group's Cl", "sort": "ligand swap with a co-reactant", "process": "Steps of this sort occur in a co-reactant's half-cycle of atomic layer deposition. These molecules and this surface are one of many combinations that were calculated for comparison, and need not be a working process.", "equation": "O–MoCl₄* + AlMe₃ → O–MoMeCl₃* + AlMe₂Cl", "notation": "A star marks what is bound to the surface. The atoms before a grafted atom count the surface's hydrogens that its ligands have taken, and it may be bonded to more. Me is methyl. AlMe₃ arrives as a monomer.", "surface": "α-cristobalite SiO₂(101) with 4.9 single silanols per nm², carrying the product of O–H* + MoCl₅ → O–MoCl₄* + HCl. Its Mo atom is bonded to one O of the face's own", "molecules": ["MoCl₅, molybdenum pentachloride", "AlMe₃, trimethylaluminium (TMA)"], "series": [{"series": "on α-cristobalite SiO₂(101) with 4.9 single silanols per nm²: first MCl₅ binds at O–H and loses Cl as HCl; and in this step AlMe₃ monomer swaps Me for the grafted group's Cl", "what_changes": "the central atom M", "here": "Mo"}, {"series": "on α-cristobalite SiO₂(101) with 4.9 single silanols per nm²: first a precursor of Mo binds at O–H and loses Cl as HCl; and in this step AlMe₃ monomer swaps Me for the grafted group's Cl", "what_changes": "the rest of the precursor", "here": "MoCl₅"}], "method": {"structures": "The slab was cut from the bulk crystal, with two sheets of tetrahedra. Its lowest layers are held at the bulk's places, and their cut bonds are capped with H. Its top was annealed with the learned potential PET-MAD-S 1.6, and r²SCAN+rVV10 then chose among several forms. The cell has r²SCAN+rVV10's own lattice constants. A learned potential (or in a few steps a rule) proposed the step's product, and r²SCAN+rVV10 in our DFT code relaxed it and the surface before the step. Lower forms may exist. The periodic cell is 12.86 by 12.86 Å at 99°, with about 10 Å of vacuum along z. For this record each method relaxed all but the 40 held atoms again, in that same cell, by our quasi-Newton optimiser on VASP's forces, to 0.015 eV/Å unless a doubt says otherwise.", "dft": "Plane-wave PAW DFT in VASP 6.6.1, with a cutoff of 520 eV, the Γ point alone, Gaussian smearing of 0.01 eV, a dipole correction, and no spin unless a note says so. A value is r²SCAN+rVV10's unless it names another method.", "vibrations": "Each method's force constants are from central differences of its forces, at ±0.03 Å, or ±0.015 Å for an H on C, N, O, F or another H. Only the atoms whose positions are listed move: the added and the reacting groups, some other groups whose bond to H the step stretches, shortens or turns, and some of the atoms that hold them. The others are held in place, and atoms that a translation of the slab relates share their constants.", "bands": "A band gathers nearby modes with one assignment, and gives their summed intensity and their mean wavenumber, weighted by the intensities of r²SCAN+rVV10's modes. Another method's modes, and those with every moving H replaced by D, are matched by overlap, and left out where that is poor. Modes under 300 cm⁻¹ aren't given, nor the slab's own, nor most that are dark because like groups move out of phase. A band's coupling is the kinetic energy that the held neighbours would have as free masses, as a share of its own. It's stated from 4%, where the band is less sure, and the band is left out from 8%, or from 30% for a ligand's own motion. Some that are given still lie among the slab's own phonons, and would mix with them.", "assignments": "Our code makes the assignments, by each bond's share of the potential energy and the bends' kinetic energies. Shares are rough for bends, and for bonds in a ring or a bridge, so a name with a share under half is unsure too. “On” lists a group's bonded neighbours, and a dash says nothing of a bond's order. Symmetric and antisymmetric compare a bridge's bonds to like atoms, and otherwise the like bonds of the atom that is named first. A skeletal bend changes the directions of the named atom's bonds to heavy atoms. Its share is scaled down above 1100 cm⁻¹, where such motion is mostly recoil. A force constant is the Cartesian one between the bond's two atoms, along the bond, and not a valence one.", "intensities": "An intensity is the usual double-harmonic one, per mole of cells, for only the named directions of the field. The normal one is from the slope of the whole cell's dipole, so it includes the slab's screening, and is that for a field in the vacuum. That slope is found from the forces in fields of ±0.1 V/Å in PBEsol, and otherwise from the displacements. No in-plane one is given for a structure with spin, a gap under 0.5 eV or Born charges that failed our checks, where a band that looks weak may be strong for a field along the surface.", "anharmonicity": "“With anharmonicity” is an estimate for stretches of H, which takes each bond as a Morse oscillator whose exponent is from DFT's forces at ±0.06 Å, with one exponent for all of a carbon's H. It's rough for hydrogen-bonded groups."}, "known_errors": ["Against 27 measured bands of groups on oxides and nitrides, mostly as powders or films, r²SCAN+rVV10's wavenumbers (with anharmonicity for stretches of H, and otherwise harmonic) are a median 1.5% off, or 27 cm⁻¹, with 11 too high. 25 are within 6%, and the worst is 9% off. Of 24 differences of 20 cm⁻¹ or more between like bands, 19 have the right sign, and their median error is 60%. 2 more measured bands couldn't be matched with a calculated one. 1 hadn't finished, and couldn't turn the verdict. That missed our marks, which were a median of 2.5%, nine in ten within 6%, four signs in five, and differences to 50%.", "Intensities weren't checked on surfaces. In 21 measured bands of 8 small gases, r²SCAN+rVV10's are a median 18% off, and lie between 0.7 and 1.6 times the measured ones, which are themselves unsure by 10 to 20%.", "On 10 structures, letting one more shell of atoms move moved the bands above 1200 cm⁻¹ by a median of under 0.1% (at most 0.9%), and moved or split the lower ones by a median 0.7% (at most 7.4%). The former's intensities of over 10 km/mol changed by a median of under 1% (at most 87%).", "On 10 structures, a cutoff of 800 eV with finer grids (or on a metal a finer k-mesh and semicore shells) moved the bands above 1200 cm⁻¹ by a median 0.4% (at most 0.9%), and moved or split the lower ones by a median 0.2% (at most 2.1%). The former's intensities of over 10 km/mol changed by a median 3% (at most 25%).", "Wavenumbers are unscaled, and are for this one structure at rest, with its periodic images moving in phase. Overtones, Fermi resonances, line widths, temperature, other conformers and sites, and coupling to groups that are held are all left out."], "before_the_step": {"moving_atoms": "MoSiOCl₄", "modes_given": "4 of 21", "bands": [{"assignment": "Mo–O stretch of O on Mo and Si", "at": "O98", "share_percent": 54, "mixed_with": "Si–O stretch of O on Mo and Si (45%)", "modes": 1, "harmonic_per_cm": {"r²SCAN+rVV10": 954, "rev-vdW-DF2": 921, "PBEsol": 949}, "normal_intensity_km_per_mol": {"r²SCAN+rVV10": 370, "rev-vdW-DF2": 350, "PBEsol": 380}, "bond_Å": {"r²SCAN+rVV10": 1.791, "rev-vdW-DF2": 1.803, "PBEsol": 1.792}, "force_constant_eV_per_Å2": 28.7}, {"assignment": "antisymmetric Mo–Cl stretch of Cl on Mo", "at": "Cl115 Cl116", "modes": 1, "harmonic_per_cm": {"r²SCAN+rVV10": 434, "rev-vdW-DF2": 423, "PBEsol": 435}, "normal_intensity_km_per_mol": {"r²SCAN+rVV10": 0.3, "rev-vdW-DF2": 0.3, "PBEsol": 0.2}, "bond_Å": {"r²SCAN+rVV10": 2.246, "rev-vdW-DF2": 2.254, "PBEsol": 2.236}, "force_constant_eV_per_Å2": 14.7}, {"assignment": "symmetric Mo–Cl stretch of Cl on Mo", "at": "Cl114 Cl115 Cl116", "modes": 1, "harmonic_per_cm": {"r²SCAN+rVV10": 402, "rev-vdW-DF2": 392, "PBEsol": 404}, "normal_intensity_km_per_mol": {"r²SCAN+rVV10": 20, "rev-vdW-DF2": 18, "PBEsol": 24}, "bond_Å": {"r²SCAN+rVV10": 2.255, "rev-vdW-DF2": 2.262, "PBEsol": 2.244}, "force_constant_eV_per_Å2": 13.9}, {"assignment": "antisymmetric Mo–Cl stretch of Cl on Mo", "at": "Cl114", "coupling_percent": 10, "modes": 1, "harmonic_per_cm": {"r²SCAN+rVV10": 376, "rev-vdW-DF2": 372, "PBEsol": 384}, "normal_intensity_km_per_mol": {"r²SCAN+rVV10": 6.4, "rev-vdW-DF2": 5.8, "PBEsol": 3.8}, "bond_Å": {"r²SCAN+rVV10": 2.293, "rev-vdW-DF2": 2.298, "PBEsol": 2.277}, "force_constant_eV_per_Å2": 11.0}], "strongest_left_out_for_their_coupling": ["Si–O stretch of O on Mo and Si", "skeletal bend at Mo on four Cl and O"], "agreement": "rev-vdW-DF2's wavenumbers lie a mean 2.4% below r²SCAN+rVV10's, and it agrees on the order of 3 of 3 pairs of bands 20 to 200 cm⁻¹ apart. PBEsol's wavenumbers lie a mean 0.6% above r²SCAN+rVV10's, and it agrees on the order of 3 of 3 pairs of bands 20 to 200 cm⁻¹ apart.", "positions_Å": "Si74 1.21 10.54 11.00; O98 1.30 11.22 12.53; Mo112 1.12 11.02 14.30; Cl113 2.69 12.77 14.75; Cl114 -0.40 9.32 14.10; Cl115 2.50 9.65 15.42; Cl116 -0.42 12.27 15.36"}, "after_the_step": {"moving_atoms": "MoSiCH₃OCl₃", "modes_given": "12 of 30", "bands": [{"assignment": "antisymmetric C–H stretch of CH₃ on Mo", "at": "C118", "modes": 1, "harmonic_per_cm": {"r²SCAN+rVV10": 3159, "rev-vdW-DF2": 3069, "PBEsol": 3084}, "with_anharmonicity_per_cm": 3032, "harmonic_with_D_per_cm": 2344, "normal_intensity_km_per_mol": {"r²SCAN+rVV10": 0.0, "rev-vdW-DF2": 0.1, "PBEsol": 0.0}, "bond_Å": {"r²SCAN+rVV10": 1.089, "rev-vdW-DF2": 1.098, "PBEsol": 1.1}, "force_constant_eV_per_Å2": 31.4}, {"assignment": "C–H stretch of CH₃ on Mo", "at": "C118", "modes": 1, "harmonic_per_cm": {"r²SCAN+rVV10": 3100, "rev-vdW-DF2": 3016, "PBEsol": 3029}, "with_anharmonicity_per_cm": 2974, "harmonic_with_D_per_cm": 2286, "normal_intensity_km_per_mol": {"r²SCAN+rVV10": 0.4, "rev-vdW-DF2": 0.2, "PBEsol": 0.8}, "bond_Å": {"r²SCAN+rVV10": 1.092, "rev-vdW-DF2": 1.101, "PBEsol": 1.103}, "force_constant_eV_per_Å2": 30.7}, {"assignment": "symmetric C–H stretch of CH₃ on Mo", "at": "C118", "modes": 1, "harmonic_per_cm": {"r²SCAN+rVV10": 2985, "rev-vdW-DF2": 2915, "PBEsol": 2922}, "with_anharmonicity_per_cm": 2858, "harmonic_with_D_per_cm": 2141, "normal_intensity_km_per_mol": {"r²SCAN+rVV10": 0.9, "rev-vdW-DF2": 1.1, "PBEsol": 2.9}, "bond_Å": {"r²SCAN+rVV10": 1.097, "rev-vdW-DF2": 1.106, "PBEsol": 1.108}, "force_constant_eV_per_Å2": 29.6}, {"assignment": "antisymmetric deformation of CH₃ on Mo", "at": "C118", "modes": 2, "harmonic_per_cm": {"r²SCAN+rVV10": 1409, "rev-vdW-DF2": 1368, "PBEsol": 1341}, "range_per_cm": [1384, 1412], "harmonic_with_D_per_cm": 1027, "normal_intensity_km_per_mol": {"r²SCAN+rVV10": 3.7, "rev-vdW-DF2": 3.8, "PBEsol": 3.6}}, {"assignment": "umbrella of CH₃ on Mo", "at": "C118", "modes": 1, "harmonic_per_cm": {"r²SCAN+rVV10": 1182, "rev-vdW-DF2": 1152, "PBEsol": 1130}, "harmonic_with_D_per_cm": 915, "normal_intensity_km_per_mol": {"r²SCAN+rVV10": 5.9, "rev-vdW-DF2": 5.0, "PBEsol": 9.3}}, {"assignment": "Mo–O stretch of O on Mo and Si", "at": "O98", "share_percent": 51, "mixed_with": "Si–O stretch of O on Mo and Si (49%)", "modes": 1, "harmonic_per_cm": {"r²SCAN+rVV10": 981, "rev-vdW-DF2": 949, "PBEsol": 972}, "harmonic_with_D_per_cm": 982, "normal_intensity_km_per_mol": {"r²SCAN+rVV10": 400, "rev-vdW-DF2": 380, "PBEsol": 400}, "bond_Å": {"r²SCAN+rVV10": 1.797, "rev-vdW-DF2": 1.808, "PBEsol": 1.797}, "force_constant_eV_per_Å2": 28.6}, {"assignment": "rock of CH₃ on Mo", "at": "C118", "modes": 1, "harmonic_per_cm": {"r²SCAN+rVV10": 771, "rev-vdW-DF2": 743, "PBEsol": 732}, "harmonic_with_D_per_cm": 574, "normal_intensity_km_per_mol": {"r²SCAN+rVV10": 0.1, "rev-vdW-DF2": 0.1, "PBEsol": 0.2}}, {"assignment": "rock of CH₃ on Mo", "at": "C118", "share_percent": 71, "mixed_with": "Mo–C stretch of CH₃ on Mo (17%)", "modes": 1, "harmonic_per_cm": {"r²SCAN+rVV10": 643, "rev-vdW-DF2": 616, "PBEsol": 616}, "harmonic_with_D_per_cm": 532, "normal_intensity_km_per_mol": {"r²SCAN+rVV10": 4.4, "rev-vdW-DF2": 4.0, "PBEsol": 3.8}}, {"assignment": "Mo–C stretch of CH₃ on Mo", "at": "C118", "share_percent": 75, "modes": 1, "harmonic_per_cm": {"r²SCAN+rVV10": 520, "rev-vdW-DF2": 501, "PBEsol": 505}, "harmonic_with_D_per_cm": 449, "normal_intensity_km_per_mol": {"r²SCAN+rVV10": 11, "rev-vdW-DF2": 9.7, "PBEsol": 14}, "bond_Å": {"r²SCAN+rVV10": 2.094, "rev-vdW-DF2": 2.104, "PBEsol": 2.086}, "force_constant_eV_per_Å2": 10.1}, {"assignment": "Mo–Cl stretch of Cl on Mo", "at": "Cl116", "coupling_percent": 4, "modes": 1, "harmonic_per_cm": {"r²SCAN+rVV10": 398, "rev-vdW-DF2": 391, "PBEsol": 400}, "harmonic_with_D_per_cm": 389, "normal_intensity_km_per_mol": {"r²SCAN+rVV10": 11, "rev-vdW-DF2": 12, "PBEsol": 14}, "bond_Å": {"r²SCAN+rVV10": 2.27, "rev-vdW-DF2": 2.272, "PBEsol": 2.256}, "force_constant_eV_per_Å2": 13.0}, {"assignment": "antisymmetric Mo–Cl stretch of Cl on Mo", "at": "Cl114", "coupling_percent": 9, "modes": 1, "harmonic_per_cm": {"r²SCAN+rVV10": 376, "rev-vdW-DF2": 372, "PBEsol": 383}, "harmonic_with_D_per_cm": 373, "normal_intensity_km_per_mol": {"r²SCAN+rVV10": 2.8, "rev-vdW-DF2": 2.7, "PBEsol": 0.6}, "bond_Å": {"r²SCAN+rVV10": 2.292, "rev-vdW-DF2": 2.296, "PBEsol": 2.276}, "force_constant_eV_per_Å2": 11.2}], "strongest_left_out_for_their_coupling": ["Si–O stretch of O on Mo and Si", "skeletal bend at Mo on C, three Cl and O"], "agreement": "rev-vdW-DF2's wavenumbers lie a mean 2.8% below r²SCAN+rVV10's, and it agrees on the order of 8 of 8 pairs of bands 20 to 200 cm⁻¹ apart. PBEsol's wavenumbers lie a mean 2.4% below r²SCAN+rVV10's, and it agrees on the order of 8 of 8 pairs of bands 20 to 200 cm⁻¹ apart.", "positions_Å": "Si74 1.22 10.53 11.03; O98 1.36 11.14 12.58; Mo112 0.94 11.26 14.32; Cl113 2.68 12.82 14.82; Cl114 -0.71 9.68 14.26; Cl116 -0.50 12.71 15.31; C118 2.01 9.96 15.55; H119 1.63 10.21 16.55; H120 3.08 10.16 15.52; H121 1.77 8.92 15.33"}, "difference_spectrum": {"about": "r²SCAN+rVV10's harmonic spectrum of the moving groups alone, after the step less before, for a field along the normal, with Gaussian lines 20 cm⁻¹ wide at half height. These are its largest peaks above 1050 cm⁻¹ that come from the bands given, each as the km/mol of one line of the same height. A band that only shifts makes a loss beside a gain, though one of the two can be too low or too weak to be listed. Gases aren't included. Nor are any groups that were held, whose intensities can change by as much or more, as an adsorbate screens or turns them.", "peaks": [{"per_cm": 1412, "gain": 3.5, "mostly": "antisymmetric deformation of CH₃ on Mo"}, {"per_cm": 1182, "gain": 5.9, "mostly": "umbrella of CH₃ on Mo"}], "held_groups": "By PBEsol's forces in fields of ±0.1 V/Å, and with each bond as a local mode, the held bonds' stretches' summed normal intensity goes from 323 to 335 km/mol for 7 O–H."}, "notes": ["The runs before the step had spin. They started from the moments of our DFT code's search for the lowest electronic state, and r²SCAN+rVV10's held the total moment at 1 μB. No other state was tried in VASP.", "The runs after the step had spin. They started from the moments of our DFT code's search for the lowest electronic state, and r²SCAN+rVV10's held the total moment at 1 μB. No other state was tried in VASP.", "Each run's warm-up is at the atoms' fixed density, where VASP warns that the stress and forces aren't correct. Those forces aren't used."], "run_times": ["r²SCAN+rVV10 relaxation in VASP, after a rough warm-up in PBEsol, 2 runs (116 to 119 atoms): 1,636 to 2,176 s each on 32 vCPUs (AMD EPYC, Intel Xeon).", "r²SCAN+rVV10 force constants and dipole derivatives by finite differences in VASP, after a rough warm-up in PBEsol, 7 runs (116 to 119 atoms): 3,364 to 14,329 s each on 32 vCPUs (AMD EPYC).", "rev-vdW-DF2 relaxation in VASP, after a rough warm-up in PBEsol, 2 runs (116 to 119 atoms): 3,365 to 4,030 s each on 16 vCPUs (AMD EPYC).", "rev-vdW-DF2 force constants and dipole derivatives by finite differences in VASP, after a rough warm-up in PBEsol, 5 runs (116 to 119 atoms): 2,133 to 14,345 s each on 16 vCPUs (AMD EPYC).", "PBEsol relaxation in VASP, after a rough warm-up in PBEsol, 2 runs (116 to 119 atoms): 2,756 to 2,936 s each on 16 vCPUs (AMD EPYC).", "PBEsol force constants and dipole derivatives by finite differences in VASP, after a rough warm-up in PBEsol, 5 runs (116 to 119 atoms): 1,588 to 8,135 s each on 16 vCPUs (AMD EPYC).", "PBEsol forces in two fields along the normal in VASP, after a rough warm-up in PBEsol, 2 runs (116 to 119 atoms): 875 to 891 s each on 16 vCPUs (AMD EPYC, Intel Xeon)."]}